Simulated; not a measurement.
{"formula": "La4SiSbN", "space_group": "Cmcm", "property": "magnetic ground state among collinear orders", "method": {"name": "r²SCAN+rVV10", "program": "dft", "known_error": "On metals with no moment on V to Ni or in an f shell in our tests, it told rightly whether a magnet has a net moment or is an antiferromagnet in 4 of 7, gave moments to 7 of 18 that have no magnetic order, and made weak magnets' moments several times too large. Its competing phases and elements may have used any of our builds. Put on one zero, their energies agreed within 0.13 meV per atom in nine of ten, but about one magnetic run in fifty ended in another state."}, "notes": ["The moments are spins alone, and a site's is that within a sphere whose radius is about 0.4 of its atom's shortest bond.", "A label such as La1 counts that element's sites, in the structure's order.", "The values with spin–orbit coupling rest on a further run, with no atom moved and the spins started along c. All the others leave it out.", "The polarisation is averaged over about 0.1 eV.", "r²SCAN+rVV10 can give a metal moments that are too large, or that the real one lacks, and can choose the wrong order."], "caution": "Some of these results are doubtful; see the notes after them.", "structure": {"cell": {"a": 6.796, "b": 17.285, "c": 6.779}, "sites": [["La", "4c", 0, 0.0661, 0.25], ["La", "4c", 0, 0.4176, 0.25], ["La", "8d", 0.25, 0.25, 0], ["Si", "4c", 0, 0.8858, 0.25], ["Sb", "4c", 0, 0.6098, 0.25], ["N", "4c", 0, 0.2792, 0.25]], "relaxed_in": "r²SCAN+rVV10", "starting_structure": "a calculated one from the Alexandria database"}, "values": {"magnetic_order": "ferromagnetic", "kind_of_order_is_decided_in_this_method": true, "net_moment_μB_per_formula_unit": 1.26, "magnetisation_T": 0.074, "site_moments_μB": {"La1": 0.21, "La2": 0.04, "La3": 0.06}, "spin_polarisation_at_fermi_level_percent": 43, "with_spin_orbit": {"sizes_of_spin_moments_μB": {"La": {"from": 0.04, "to": 0.21}}, "net_spin_moment_μB_per_formula_unit": 1.3}, "without_it_on_the_same_k_points": {"sizes_of_spin_moments_μB": {"La": {"from": 0.04, "to": 0.21}}, "net_spin_moment_μB_per_formula_unit": 1.3}, "list_of_orders": [{"order": "parallel spins", "energy_meV_per_magnetic_atom": 0}, {"order": "spins opposed in all of the La1–La1 pairs at 6.80 Å and half at 7.97 Å", "energy_meV_per_magnetic_atom": 32}, {"order": "spins opposed in none of the La1–La1 pairs at 6.80 Å and all at 7.97 Å", "energy_meV_per_magnetic_atom": 37}, {"order": "no moments", "energy_meV_per_magnetic_atom": 59}]}, "ground_state": {"method": "r²SCAN+rVV10", "program": "dft", "energy_above_hull_meV_per_atom": 76}, "notes_on_the_results": {"notes": ["By their coarse meshes of k-points, the list's energies can be several meV off.", "This is the lowest state found from ten collinear starts. The list's distances and energies, per magnetic atom, are from rougher runs with fewer k-points, on the structure relaxed from parallel spins. With the two compared states relaxed and with the full k-points, the best other state lies 27 meV per magnetic atom higher. Most of the moment lies outside the spheres of the atoms that count as magnetic, so these energies aren't couplings between those atoms' spins. The atoms that count as magnetic here are 1/4 of the La."]}}